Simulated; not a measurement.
{"formula": "SrZnPF", "space_group": "P4/nmm", "property": "vacancy", "of": {"defect": "P vacancy", "charge": 0}, "method": {"name": "r²SCAN supercell, relaxed in a fixed cell", "program": "dft", "known_error": "In 25 pure metals the vacancy's energy was 0.3 eV from the measured one on average and up to 1.1 eV off, and five vacancies other than O's in compounds with a gap were 0.2 to 1.1 eV too low; no alloy or metallic compound was checked, and of magnetic compounds only two oxides, whose O vacancies were 0.3 and 0.9 eV too high."}, "notes": ["It is in a supercell of 64 atoms that repeats every 11.4 Å.", "In the compound the chemical potential of P is at most its element's, and wherever it is lower, the vacancy costs less by as much.", "This functional tends to spread electrons that may really be localised, with a distortion and a deep level, and no starting structure was made to localise a single one.", "Only the neutral defect was calculated, though in a crystal with a gap a charged one may cost less.", "The remaining notes are on the crystal's structure and ground state.", "The gap in r²SCAN is typically 20 to 30% too narrow, by our tests."], "caution": "Some of these results are doubtful; see the notes after them.", "values": {"formation_energy_with_its_atom_put_in_its_element_eV": 2.85, "the_same_with_no_atom_moved_eV": 3.02, "element_as": "black P (space group Cmce; measured enthalpies usually start from red P or else from white P, which lies higher)", "change_of_net_moment_muB": 0.9}, "structure": {"origin_choice": 2, "cell": {"a": 4.013, "c": 9.014}, "sites": [["Sr", "2c", 0.25, 0.25, 0.3412], ["Zn", "2a", 0.75, 0.25, 0], ["P", "2c", 0.25, 0.25, 0.8392], ["F", "2b", 0.75, 0.25, 0.5]], "relaxed_in": "r²SCAN", "starting_structure": "a measured one from the Crystallography Open Database"}, "ground_state": {"method": "r²SCAN", "program": "dft", "energy_above_hull_meV_per_atom": 0, "magnetic_order": "none"}, "notes_on_the_results": {"notes": ["Relaxing moves the nearest atoms: 4 Zn by 0.15 Å inwards.", "The crystal's gap in r²SCAN is 1.19 eV, and the vacancy leaves 1.0 electrons in the conduction band or near it. Electrons or holes crowd the band of so small a cell, and an estimate of that, 0.12 eV, has been taken off the energy. Even so, the vacancy's energy can lie 0.5 eV from a lone one's.", "A learned potential (PET-OMat) gave DFT its first guess, and found no other low minimum by pushing the atoms around this vacancy."]}, "run_times": {"this_property": ["The learned potential PET-OMat, relaxations of a supercell with a vacancy (63 atoms, 1 defect position): 40 s on 16 vCPUs (AMD EPYC).", "r²SCAN relaxation in a fixed cell, 3 runs (9 k-points): from 19 s (63 atoms, 5 steps) to 28 s (63 atoms, spin-polarised, 2 steps) on 16 vCPUs (AMD EPYC), summing to 66 s.", "r²SCAN single point, 4 runs (63 atoms, spin-polarised): from 18 s (9 k-points) to 35 s (16 k-points) on 16 vCPUs (AMD EPYC), summing to 1.7 min.", "r²SCAN single point, 2 runs (8 atoms): 6 s (72 k-points) and 10 s (128 k-points) on 4 vCPUs (AMD EPYC).", "Together these used 57 vCPU-minutes.", "Its runs, timed or not, include those on the perfect crystal, but not any shared ones behind its element's energy."]}}